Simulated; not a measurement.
{"formula": "Ga5P3Se2S", "space_group": "Pmm2", "property": "lattice thermal conductivity", "of": {"temperature_K": 300}, "method": {"name": "the phonons' Boltzmann equation with three-phonon, four-phonon and isotope scattering, and wave-like tunnelling between branches, on forces from r²SCAN", "program": "The DFT code, phono3py 4.13 and FourPhonon 1.3, with our own scripts for the force constants", "known_error": "In our test of r²SCAN near 300 K on 44 crystals that are bonded in three dimensions, it lay typically 13% above single crystals' measured values and 50% above polycrystals', and one in ten was off by a factor of 2."}, "notes": ["The conductivity is a mean over directions, for the perfect lattice as it is at 0 K, whether or not that survives to this temperature.", "The force constants were fitted to the forces in 128 randomly displaced supercells, with Born charges found by perturbation theory with r²SCAN.", "The strongest bonds set the cubic forces' share, which says little of a loosely held atom.", "The carriers' medians are weighted by the heat that each mode carries, and that of the free path needn't be the product of the other two. These medians follow whichever modes still carry the heat, so more scattering can raise them.", "The carriers' speed along a direction is only its part that way, and the figures that name no direction are of the mean.", "Branches are counted from the lowest at each wavevector.", "The phonons' mesh has 825 wavevectors, and a listed mode's share of the heat is that of all its equivalent wavevectors together. The modes nearest Γ also stand for the longer waves that the mesh misses, so their shares, and those of the lowest frequencies, depend on the mesh.", "Tunnelling between branches is in the conductivity, and is left out of the shares of the heat and of the medians.", "The grains' walls are taken to scatter every phonon. The values by axis within one grain include tunnelling.", "The crystal is taken as perfectly ordered, and any mixing of its elements on one kind of site, as in a solid solution, would usually lower the conductivity, and greatly if their masses differ widely.", "An element's sites are numbered in the order in which the structure lists them.", "Wavevectors q are in the reciprocal axes of the conventional cell.", "The remaining notes are on the crystal's structure and ground state.", "The gap in r²SCAN is typically 20 to 30% too narrow, by our tests."], "structure": {"cell": {"a": 3.85, "b": 11.437, "c": 5.493}, "sites": [["Ga", "1a", 0, 0, 0], ["Ga", "2g", 0, 0.3416, 0.0083], ["Ga", "2h", 0.5, 0.1653, 0.4971], ["P", "1c", 0.5, 0, 0.7511], ["P", "2g", 0, 0.1693, 0.2487], ["Se", "2h", 0.5, 0.3456, 0.7293], ["S", "1b", 0, 0.5, 0.2422]], "relaxed_in": "r²SCAN", "starting_structure": "a calculated one, made by putting other elements into a structure from the Materials Project or the Crystallography Open Database and relaxing it with the learned potential PET-OMat"}, "values": {"conductivity_W_per_m_K": 17, "conductivity_by_axis_W_per_m_K": {"a": 25, "b": 11, "c": 14}, "isotopically_pure_conductivity_W_per_m_K": 18, "conductivity_in_100_nm_grains_W_per_m_K": 7.3, "conductivity_by_axis_within_one_100_nm_grain_W_per_m_K": {"a": 12, "b": 4.6, "c": 5.5}, "frequency_below_which_heat_is_carried_in_100_nm_grains_cm-1": {"50%": 72, "90%": 146}, "percent_of_heat_by_the_lowest_three_branches_in_100_nm_grains": 52, "lattice_thermal_diffusivity_mm2_per_s": 9.9, "isochoric_heat_capacity_MJ_per_m3_K": 1.69, "heat_carriers": {"median_free_path_nm": 160, "median_speed_km_per_s": 2.4, "median_lifetime_ps": 66, "percent_of_heat_capacity_that_carries_half_the_heat": 1.5}, "heat_carriers_along_the_best_direction": {"median_speed_km_per_s": 1.9, "median_lifetime_ps": 61, "percent_of_heat_capacity_that_carries_half_the_heat": 1.3}, "heat_carriers_along_the_worst_direction": {"median_speed_km_per_s": 1.7, "median_lifetime_ps": 68, "percent_of_heat_capacity_that_carries_half_the_heat": 0.54}, "frequency_below_which_heat_is_carried_cm-1": {"50%": 56, "90%": 105}, "percent_of_heat_by_frequency_cm-1": {"0 to 40": 31, "40 to 60": 27, "60 to 80": 23, "80 to 100": 9, "100 to 120": 4, "120 to 140": 2, "over 140": 5}, "percent_of_heat_by_branch": {"1": 27, "2": 23, "3": 20, "4": 8, "5": 6, "6": 2, "7 to 33": 14}, "modes_that_carry_the_most_heat": [{"branch": 3, "at": "q = (0, 0, 1/11)", "equivalent_wavevectors": 2, "frequency_cm-1": 26, "speed_km_per_s": 4.6, "lifetime_ps": 250, "percent_of_heat": 2.3}, {"branch": 3, "at": "q = (1/15, 1/5, 1/11)", "equivalent_wavevectors": 8, "frequency_cm-1": 46, "speed_km_per_s": 4.2, "lifetime_ps": 81, "percent_of_heat": 2.0}, {"branch": 3, "at": "q = (1/15, 0, 0)", "equivalent_wavevectors": 2, "frequency_cm-1": 31, "speed_km_per_s": 5.1, "lifetime_ps": 160, "percent_of_heat": 2.0}, {"branch": 1, "at": "q = (1/15, 1/5, 1/11)", "equivalent_wavevectors": 8, "frequency_cm-1": 24, "speed_km_per_s": 2.5, "lifetime_ps": 220, "percent_of_heat": 1.9}, {"branch": 3, "at": "q = (1/15, 1/5, 0)", "equivalent_wavevectors": 4, "frequency_cm-1": 37, "speed_km_per_s": 4.3, "lifetime_ps": 100, "percent_of_heat": 1.5}, {"branch": 3, "at": "q = (0, 1/5, 0)", "equivalent_wavevectors": 2, "frequency_cm-1": 32, "speed_km_per_s": 5.2, "lifetime_ps": 110, "percent_of_heat": 1.4}, {"branch": 2, "at": "q = (1/15, 0, 1/11)", "equivalent_wavevectors": 4, "frequency_cm-1": 22, "speed_km_per_s": 2.6, "lifetime_ps": 260, "percent_of_heat": 1.4}, {"branch": 3, "at": "q = (1/15, 0, 1/11)", "equivalent_wavevectors": 4, "frequency_cm-1": 42, "speed_km_per_s": 5.0, "lifetime_ps": 65, "percent_of_heat": 1.3}], "heat_capacity_weighted_anharmonic_linewidth_percent_of_frequency": 0.65, "cubic_forces_at_classical_thermal_displacements_percent_of_harmonic": 16, "four_phonon_percent_of_heat_carrying_phonons_scattering": 13, "tunnelling_percent_of_conductivity": 1}, "ground_state": {"method": "r²SCAN", "program": "dft", "energy_above_hull_meV_per_atom": 5, "magnetic_order": "none"}, "notes_on_the_results": {"notes": ["The conductivity would be 18% higher without four-phonon scattering, and 1% lower in the relaxation-time approximation.", "Our own correction for the longest sound waves, which phono3py's mesh samples poorly, gives 10% of the conductivity.", "By the fitted force constants, the lowest optical mode at Γ is 53 cm⁻¹, moving the atoms mostly along a, with 54% of its kinetic energy on Ga (38% on Ga2 and 15% on Ga3) and 40% on Se; and the lowest mode of the waves that double the cell, at q = (0, 1/2, 0), is 22 cm⁻¹, moving the atoms mostly along a, with 60% of its kinetic energy on Ga (27% on Ga3 and 19% on Ga2), 22% on Se and 18% on P (12% on P2). Under 40 cm⁻¹ the fit can be off by tens of cm⁻¹, and can hide a weak instability. A mode can be low because its atoms are heavy, so these shares needn't show which atom is held most loosely.", "A separate calculation of its harmonic spectrum, by frozen waves, found no imaginary mode at its own wavevectors."]}, "run_times": {"this_property": ["Drawing of randomly displaced supercells: 1 s on 4 vCPUs (AMD EPYC).", "r²SCAN single point, 130 runs: from 7 s (33 atoms, 12 k-points) to 25 s (55 atoms, 12 k-points) on 16 vCPUs (AMD EPYC), summing to 29 min.", "r²SCAN single point, 2 runs (33 atoms, 10 k-points): 17 to 20 s each on 4 vCPUs (AMD EPYC).", "r²SCAN DFPT permittivity and Born charges with their ground state (11 atoms, 64 k-points, 216-point k-mesh for the density and further k-points of its own for the field's response): 68 s on 16 vCPUs (AMD EPYC).", "phono3py and FourPhonon, phonon Boltzmann transport with three-phonon scattering and randomly sampled four-phonon processes, after a fit of force constants to given forces (11 atoms, 825 three-phonon q-points): 2.9 min on 16 vCPUs (AMD EPYC).", "Together these used 8.8 vCPU-hours."]}}